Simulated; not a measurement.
{"formula": "CsRbReS4", "space_group": "P2_1/m", "property": "band gap", "method": {"name": "HSE06, without phonons or spin–orbit coupling", "program": "dft", "known_error": "In our one test on a magnet of a 4d or 5d metal HSE06's gap was about 2 eV wider than the measured one, and in 44 magnetic insulators of 3d metals it missed by 0.7 eV on average."}, "notes": ["The least direct gap is taken within one spin.", "HSE06's band edges were sought on its k-mesh, at points where the ground state's bands lie at or near their edges, and where its own levels pointed to a narrower gap. So a place that symmetry doesn't fix is usually taken from those bands, and is only rough.", "HSE06 with spin–orbit coupling isn't set up here for magnets.", "Spin–orbit coupling, which is left out, may change this gap.", "An atomic sphere holds only a third to three quarters of a 4d or 5d ion's spin.", "Coordinates of k are in the reciprocal axes of the conventional cell.", "The remaining notes are on the crystal's structure and ground state.", "The magnetic orders were compared without spin–orbit coupling, which is strong on Re, and can change which is lowest.", "r²SCAN+rVV10 can give a metal moments that are too large, or that the real one lacks, and can choose the wrong order."], "caution": "Some of these results are doubtful; see the notes after them.", "structure": {"cell": {"a": 6.636, "b": 6.963, "c": 9.94, "beta": 110.92}, "sites": [["Cs", "2e", 0.1137, 0.25, 0.3855], ["Rb", "2e", 0.2912, 0.25, 0.9875], ["Re", "2e", 0.6546, 0.25, 0.7708], ["S", "2e", 0.8067, 0.25, 0.0063], ["S", "2e", 0.8988, 0.25, 0.6723], ["S", "4f", 0.4524, -0.0025, 0.7043]], "relaxed_in": "r²SCAN+rVV10", "starting_structure": "a calculated one from the Alexandria database"}, "values": {"band_gap_eV": 0.69, "gap_type": "indirect", "valence_top_at": "near k = (0.33, 0.33, −0.17)", "conduction_bottom_at": "zone-boundary point k = (0.5, 0, −0.5)", "least_direct_gap_eV": 0.73, "least_direct_gap_at": "zone-boundary point k = (0.5, 0, −0.5)", "band_gap_with_spin_orbit_eV": null, "sizes_of_the_largest_moments_within_atomic_spheres_μB": {"Re": 0.45}}, "ground_state": {"method": "r²SCAN+rVV10", "program": "dft", "energy_above_hull_meV_per_atom": 14, "band_gap_eV": 0.0, "band_gap_with_spin_orbit_eV": 0.0, "magnetic_order": "ferromagnetic"}, "notes_on_the_results": {"notes": ["Both edges belong to the majority spin.", "HSE06's state is the lower of two that were found with the d or f orbitals filled differently, by 2 meV per atom.", "HSE06 can hold up moments and open a false gap in a compound of a 4d or 5d metal that is really a metal, as many ruthenates and molybdates are.", "The structure was relaxed as a metal's, since r²SCAN+rVV10 leaves it no gap."]}, "run_times": {"this_property": ["HSE06 single point with band energies, 3 runs (14 atoms, 36 k-points, spin-polarised): from 59 s (bands at 7 k-points) to 72 s (bands at 16 k-points) on 32 vCPUs (Intel Xeon), summing to 3.3 min.", "PBEsol+U single point (14 atoms, 12 k-points, spin-polarised): 17 s on 4 vCPUs (Intel Xeon).", "PBEsol+U search for the lowest filling of the orbitals (14 atoms, 12 k-points, spin-polarised, light settings): 4.1 min on 4 vCPUs (Intel Xeon).", "PBEsol+U single point (14 atoms, 12 k-points, spin-polarised): 11 s on 4 vCPUs (Intel Xeon).", "Together these used 2.1 vCPU-hours."]}}